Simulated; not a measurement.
{"formula": "La2MgO2Se2", "space_group": "P-4m2", "property": "phonon spectrum", "method": {"name": "harmonic phonons by finite displacements in r²SCAN", "program": "The DFT code for the forces and phonopy 4.13 for the interpolation, with our own scripts for the force constants and sums", "known_error": "In our tests of r²SCAN on insulators without moments, the highest optical frequency at Γ, without any longitudinal shift, was typically 1.3% from the measured one (91 crystals) and the entropy at 298 K 1.2% (62), with nine in ten within about 6 and 4%, but one soft polar mode was 30% too low."}, "notes": ["The force constants are from frozen waves at 8 distinct wavevectors, on a superlattice that is at least 11 Å across.", "The LO–TO splitting is from Born charges and ε∞ found by perturbation theory with r²SCAN.", "The optical frequencies at Γ are without the shift of the longitudinal modes.", "The sums over the modes are given whether or not the crystal survives to each temperature, and leave out anharmonicity and thermal expansion.", "An instability between the calculated wavevectors could be missed, as could a weak one to a uniform strain.", "The Debye temperature is that of a Debye spectrum with the same mean frequency, and can lie far from the usual one, which rests on the sound waves.", "The dispersion's lines are in the reciprocal axes of the conventional cell, and run from Γ up to the wave that doubles the primitive cell. A point with * is interpolated, which is least sure for the lowest branches, and can make a real mode imaginary. At ζ = 0 the longitudinal modes have their shift for that direction.", "The remaining notes are on the crystal's structure and ground state.", "The gap in r²SCAN is typically 20 to 30% too narrow, by our tests."], "structure": {"cell": {"a": 4.05, "c": 9.328}, "sites": [["La", "2g", 0, 0.5, 0.3675], ["Mg", "1a", 0, 0, 0], ["O", "1c", 0.5, 0.5, 0.5], ["O", "1d", 0, 0, 0.5], ["Se", "2g", 0, 0.5, 0.825]], "relaxed_in": "r²SCAN", "starting_structure": "a calculated one, made by putting other elements into a structure from the Materials Project or the Crystallography Open Database and relaxing it with the learned potential PET-OMat"}, "values": {"has_imaginary_modes": false, "highest_frequency_cm-1": 544, "optical_frequencies_at_gamma_cm-1": [70, 70, 88, 88, 107, 121, 121, 149, 204, 228, 228, 304, 305, 305, 309, 440, 440, 482], "highest_longitudinal_frequency_at_gamma_cm-1": 544, "frequencies_at_zone_boundary_cm-1": {"Z": [33, 33, 56, 56, 61, 93, 93, 93, 120, 120, 164, 203, 228, 228, 305, 305, 305, 351, 440, 440, 544], "X": [62, 74, 84, 95, 98, 103, 105, 106, 131, 163, 189, 190, 228, 262, 293, 332, 337, 375, 378, 471, 472], "R": [63, 74, 90, 91, 98, 100, 103, 104, 132, 163, 186, 192, 229, 265, 292, 332, 335, 375, 378, 472, 474], "M": [104, 108, 108, 114, 117, 119, 129, 134, 134, 166, 207, 209, 254, 254, 269, 278, 278, 289, 293, 536, 536], "A": [105, 111, 111, 116, 120, 122, 122, 129, 129, 165, 207, 208, 256, 256, 270, 278, 278, 288, 293, 535, 535]}, "dispersion_cm-1": {"(ζ, 0, 0)": {"ζ = 0": [0, 0, 0, 70, 82, 88, 92, 107, 121, 121, 149, 204, 228, 240, 304, 305, 309, 437, 440, 440, 482], "ζ = 1/8*": [25, 27, 50, 72, 88, 88, 98, 106, 119, 134, 151, 197, 229, 248, 304, 306, 310, 429, 436, 444, 479], "ζ = 1/4*": [47, 53, 78, 86, 86, 93, 103, 115, 121, 155, 159, 188, 229, 257, 298, 306, 324, 398, 424, 455, 478], "ζ = 3/8*": [58, 77, 79, 89, 93, 99, 107, 109, 132, 159, 180, 188, 229, 261, 294, 316, 348, 362, 404, 464, 476], "ζ = 1/2": [62, 74, 84, 95, 98, 103, 105, 106, 131, 163, 189, 190, 228, 262, 293, 332, 337, 375, 378, 471, 472]}, "(ζ, ζ, 0)": {"ζ = 0": [0, 0, 0, 70, 82, 88, 92, 107, 121, 121, 149, 204, 228, 240, 304, 305, 309, 437, 440, 440, 482], "ζ = 1/8*": [35, 45, 61, 79, 91, 96, 102, 103, 129, 135, 152, 193, 232, 250, 296, 302, 308, 422, 423, 457, 483], "ζ = 1/4": [70, 81, 90, 93, 100, 107, 113, 122, 137, 155, 167, 192, 240, 255, 285, 286, 304, 368, 375, 493, 504], "ζ = 3/8*": [93, 101, 103, 108, 112, 117, 121, 131, 137, 161, 196, 203, 249, 255, 273, 280, 296, 312, 316, 524, 527], "ζ = 1/2": [104, 108, 108, 114, 117, 119, 129, 134, 134, 166, 207, 209, 254, 254, 269, 278, 278, 289, 293, 536, 536]}, "(0, 0, ζ)": {"ζ = 0": [0, 0, 0, 70, 70, 88, 88, 121, 121, 129, 149, 204, 228, 228, 305, 305, 305, 351, 440, 440, 544], "ζ = 1/8*": [11, 11, 19, 68, 68, 89, 89, 120, 120, 123, 153, 204, 228, 228, 305, 305, 305, 351, 440, 440, 544], "ζ = 1/4*": [21, 21, 37, 64, 64, 91, 91, 112, 120, 120, 158, 204, 228, 228, 305, 305, 305, 351, 440, 440, 544], "ζ = 3/8*": [29, 29, 53, 59, 59, 92, 92, 100, 120, 120, 162, 204, 228, 228, 305, 305, 305, 351, 440, 440, 544], "ζ = 1/2": [33, 33, 56, 56, 61, 93, 93, 93, 120, 120, 164, 203, 228, 228, 305, 305, 305, 351, 440, 440, 544]}}, "density_of_states": {"bin_width_cm-1": 40, "percent_of_modes": [1, 8, 26, 12, 9, 4, 8, 12, 5, 3, 3, 2, 5, 1]}, "mean_frequency_cm-1": 215, "mean_frequency_by_element_cm-1": {"La": 137, "Mg": 238, "O": 378, "Se": 120}, "debye_temperature_of_the_mean_frequency_K": 413, "widest_gap_cm-1": 19, "branch_groups": [{"branches": 12, "range_cm-1": [0, 209], "kinetic_energy_percent": {"La": 48, "Se": 46}}, {"branches": 9, "range_cm-1": [228, 544], "kinetic_energy_percent": {"O": 65, "Mg": 28}}], "zero_point_energy_meV_per_atom": 40.1, "vibrational_free_energy_meV_per_atom": {"50 K": 40, "100 K": 36, "200 K": 19, "298 K": -7, "600 K": -130, "1000 K": -352}, "vibrational_entropy_J_per_K_mol_atoms": {"50 K": 3.2, "100 K": 10.1, "200 K": 21.8, "298 K": 30.3, "600 K": 46.6, "1000 K": 59.1}, "isochoric_heat_capacity_J_per_K_mol_atoms": {"50 K": 6.6, "100 K": 13.5, "200 K": 19.9, "298 K": 22.3, "600 K": 24.2, "1000 K": 24.7}, "isochoric_specific_heat_at_298_K_J_per_g_K": 0.317, "mean_on_site_force_constant_N_per_m": {"La": 189, "Mg": 88, "O": 143, "Se": 79}, "rms_displacement_along_one_axis_at_298_K_Å": {"La": 0.077, "Mg": 0.106, "O": 0.086, "Se": 0.101}, "rms_displacement_along_one_axis_at_0_K_Å": {"La": 0.033, "Mg": 0.059, "O": 0.056, "Se": 0.045}, "rms_displacement_by_axis_at_298_K_Å": {"La": {"c": 0.083, "perpendicular to c": 0.073}, "Mg": {"c": 0.091, "perpendicular to c": 0.112}, "O": {"c": 0.098, "perpendicular to c": 0.079}, "Se": {"c": 0.096, "perpendicular to c": 0.103}}}, "ground_state": {"method": "r²SCAN", "program": "dft", "energy_above_hull_meV_per_atom": 53, "magnetic_order": "none"}, "notes_on_the_results": {"notes": ["The zone's boundary is listed only where a wave doubles the cell. The softest mode there has 82% of its kinetic energy on La and 10% on Se, and moves the atoms mostly perpendicular to c."]}, "run_times": {"this_property": ["r²SCAN single point, 36 runs: from 13 s (7 atoms, 128 k-points) to 41 s (14 atoms, 64 k-points) on 4 vCPUs (AMD EPYC), summing to 19 min.", "r²SCAN single point, 12 runs (28 atoms, 32 k-points): 23 to 32 s each on 16 vCPUs (AMD EPYC), summing to 5.2 min.", "r²SCAN DFPT permittivity and Born charges with their ground state (7 atoms, 64 k-points, further k-points of its own for the field's response): 19 s on 4 vCPUs (AMD EPYC 9R45).", "phonopy, phonon spectrum and thermal properties from given force constants (7 atoms): 2 s on 4 vCPUs (AMD EPYC).", "phonopy, phonon density of states from given force constants (7 atoms): 1 s on 4 vCPUs (AMD EPYC).", "phonopy, phonon dispersion from given force constants (7 atoms): 2 s on 4 vCPUs (AMD EPYC).", "Together these used 2.7 vCPU-hours."]}}